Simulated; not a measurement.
{"material": "amorphous Si₆₂Al₂₀B₁₂P₆ oxide", "nominal_atomic_percent": {"Al": 6.97, "B": 4.18, "O": 65.16, "P": 2.09, "Si": 21.6}, "how_its_cells_were_made": "The learned potential PET-MAD-S 1.6 cooled 6 melts of about 101 atoms (starting temperature 4300 to 4500 K) at 120 K/ps, with its pressure corrected to DFT's, to 45% of their starting temperature, and then to 300 K in a few ps. VASP, in r²SCAN+rVV10 without spin, then relaxed each glass's atoms and volume at 0 K. Springs kept the hot anions from pairing. So fast a quench leaves more disorder than a real glass has, and the composition may really crystallise or unmix.", "cell": "Number 1 of 6. One cell's values scatter about the glass's.", "atoms_in_the_cell": {"Al": 7, "B": 5, "O": 67, "P": 2, "Si": 22}, "structure": {"method": "A learned potential's quench, last relaxed in r²SCAN+rVV10 by our DFT code.", "cubic_cell_side_angstrom": 11.012, "positions_angstrom": {"Al": [[7.13, 9.84, 0.76], [2.13, 9.61, 9.22], [3.61, 4.61, 3.67], [10.05, 6.75, 7.95], [4.26, 1.56, 4.9], [3.68, 4.2, 6.41], [4.79, 8.58, 7.91]], "B": [[5.9, 9.07, 3.33], [4.41, 7.79, 1.88], [5.33, 10.16, 5.69], [8.21, 8.19, 9.53], [8.04, 4.68, 8.6]], "O": [[8.44, 1.89, 5.13], [1.51, 10.92, 10.14], [5.0, 1.2, 9.06], [10.04, 2.38, 10.05], [6.75, 9.46, 2.39], [2.57, 5.31, 9.6], [5.25, 4.67, 3.06], [10.57, 0.79, 6.0], [5.59, 7.57, 9.04], [2.73, 8.46, 4.37], [6.32, 5.79, 10.83], [2.27, 5.08, 6.93], [3.98, 7.82, 6.62], [3.68, 2.95, 7.64], [9.81, 10.96, 3.6], [5.99, 9.62, 6.96], [7.48, 3.88, 9.53], [0.64, 7.77, 2.85], [1.94, 8.03, 9.94], [2.79, 2.22, 10.07], [1.73, 9.71, 7.47], [5.94, 2.03, 5.32], [0.31, 9.5, 5.36], [7.17, 6.64, 5.35], [9.99, 9.38, 1.7], [9.38, 2.42, 7.56], [9.22, 3.94, 0.91], [10.77, 4.96, 2.65], [3.8, 0.92, 3.35], [10.31, 1.38, 1.5], [8.98, 7.15, 9.28], [7.86, 5.17, 2.64], [8.25, 0.08, 1.09], [5.89, 9.65, 4.58], [2.42, 4.58, 2.42], [6.44, 3.52, 0.96], [0.53, 6.13, 8.79], [7.15, 2.8, 3.29], [7.97, 9.22, 8.68], [6.17, 10.31, 10.44], [4.9, 3.74, 9.84], [3.96, 9.77, 8.98], [7.36, 5.43, 7.71], [3.08, 7.51, 1.88], [4.4, 0.07, 5.87], [1.31, 0.64, 4.04], [5.18, 5.05, 6.38], [9.44, 4.7, 8.55], [9.22, 7.73, 3.87], [9.49, 6.79, 1.48], [1.04, 6.05, 0.58], [9.6, 6.48, 6.28], [5.05, 7.89, 0.67], [3.57, 3.24, 4.89], [0.72, 3.48, 0.72], [0.72, 3.53, 8.39], [8.11, 0.2, 7.05], [1.98, 1.28, 1.47], [3.86, 0.13, 0.19], [3.24, 5.93, 4.77], [10.64, 8.45, 7.62], [7.48, 8.2, 10.79], [1.44, 7.48, 6.26], [7.45, 4.07, 5.46], [8.36, 8.83, 6.03], [2.19, 9.91, 2.33], [5.0, 8.06, 3.08]], "P": [[7.18, 2.7, 4.82], [0.77, 8.81, 6.69]], "Si": [[2.95, 7.32, 5.5], [6.6, 4.14, 2.44], [9.14, 1.29, 6.48], [9.32, 5.23, 1.92], [1.57, 6.51, 10.15], [6.03, 7.33, 10.55], [1.07, 4.77, 1.64], [2.13, 8.4, 2.87], [4.07, 2.55, 9.12], [10.08, 7.94, 2.48], [9.58, 10.98, 1.95], [8.64, 7.37, 5.34], [10.18, 3.22, 8.69], [11.01, 10.98, 4.68], [2.44, 0.92, 10.98], [6.7, 5.36, 6.23], [2.38, 0.45, 2.8], [6.25, 4.2, 10.53], [10.3, 2.73, 0.6], [1.61, 4.87, 8.33], [4.81, 10.88, 9.93], [7.67, 9.68, 7.18]]}}, "density": {"method": "The volume that VASP's r²SCAN+rVV10 gave after the learned potential's quench.", "known_error": "It was 4% from the measured density (root mean square) in 45 oxide glasses and dense films.", "g_per_cm3": 2.48}, "thermal_conductivity": {"method": "Calculated by the harmonic theory of Allen and Feldman, in r²SCAN+rVV10 without spin, by our plane-wave PAW DFT code. That relaxed the cell's atoms again at its volume, to 0.003 eV/Å, and found its force constants by perturbation theory, at 500 eV and Γ. They were interpolated to 4×4×4 wavevectors, with the long-ranged forces of the Born charges. A mode's diffusivity sums its couplings to the others by the heat flux, and we gave that sum's delta function a Gaussian's standard deviation of 1.5 meV, which is four spacings of the lower half of the modes. The modes have Bose–Einstein statistics, and the structure is frozen at every temperature. Anharmonicity, the long free paths of sound waves, any electrons' heat and a film's interfaces are left out.", "known_error": "It usually reads low, and it failed its check on films. For about 55 bulk oxide glasses at room temperature, it gave a median 0.8 of the measured value, and 0.65 to 1.1 for eight in ten. About a quarter of those were measured as diffusivities, which we multiplied by our own heat capacities. For 19 oxide and nitride films the median was 0.8 too, but that range was 0.5 to 1.6, and it predicted the changes between one laboratory's films no better than assuming none. In–Zn and In–Ga–Zn oxides read 0.45 to 0.75, and no oxide of Hf or Zr could be checked. Other temperatures are nearly unchecked, and the cold values can be much lower still, as Si₃N₄'s was at 100 K.", "at_300_k_w_per_m_k": 0.974, "along_x_y_and_z_at_300_k_w_per_m_k": [0.919, 1.01, 0.993], "by_temperature_w_per_m_k": {"100 K": 0.467, "150 K": 0.661, "200 K": 0.799, "250 K": 0.899, "300 K": 0.974, "400 K": 1.08, "500 K": 1.14, "600 K": 1.18}}, "dielectric_response": {"method": "Perturbation theory in r²SCAN+rVV10 by our DFT code, on a shifted 2×2×2 mesh, with the ions' part from the harmonic modes at Γ. One soft mode can dominate that part in a cell.", "known_error": "These weren't themselves checked against measurements. In 356 oxide cells both constants were a median 2% above those of a method in VASP, whose static constant erred by about 25% against measured oxides. That one was 1.6 to 1.8 times too high for five of nine films with much La or Zr, and only 0.4 to 0.6 of the four highest measured constants, those of Nb₂O₅, SrTa₂O₆, LaLuO₃ and a bismuth borate.", "electronic_dielectric_constant": 2.35, "static_dielectric_constant": 4.77, "mean_born_charges_e": {"Al": 2.81, "B": 2.26, "O": -1.63, "P": 3.52, "Si": 3.24}}, "run_times": ["r²SCAN+rVV10 relaxation, perturbation theory with a field and Allen–Feldman sums in our DFT code (103 atoms): 434 s on 16 vCPUs (AMD EPYC)."]}